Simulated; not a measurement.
{"formula": "K2Ti6O13", "space_group": "C2/m", "property": "relaxed structure and ground state", "method": {"name": "r²SCAN", "program": "VASP 6.6.1", "in_general": "The crystal is relaxed with density functional theory in VASP, a plane-wave PAW code, using r²SCAN, a meta-GGA functional, with spin. DFT starts from a learned potential's guess (PET-MAD or PET-OMat) where that lies near the starting structure, and from the starting structure too where the guess goes far. A few collinear magnetic orders are tried wherever a moment survives, and the relaxation keeps the starting symmetry unless such an order lowers it. All this is at 0 K, for perfectly ordered crystals, without zero-point energy, spin–orbit coupling, a Hubbard U or long-range dispersion forces. VASP gives the energies, forces and stresses, and our own optimiser moves the atoms and the cell, with the stress corrected for the finite cutoff."}, "values": {"volume_Å3_per_atom": 12.67, "density_g_per_cm3": 3.58, "formation_energy_eV_per_atom": -3.215, "cohesive_energy_eV_per_atom": 6.37, "band_gap_eV": 3.28, "least_direct_gap_eV": 3.36, "magnetic_order": "none"}, "structure": {"cell": {"a": 15.621, "b": 3.785, "c": 9.135, "beta": 99.78}, "sites": [["K", "4i", 0.4544, 0, 0.2439], ["Ti", "4i", 0.1145, 0, 0.0967], ["Ti", "4i", 0.1708, 0, 0.4378], ["Ti", "4i", 0.2319, 0, 0.7762], ["O", "2a", 0, 0, 0], ["O", "4i", 0.0778, 0, 0.2911], ["O", "4i", 0.1346, 0, 0.6162], ["O", "4i", 0.1671, 0, 0.916], ["O", "4i", 0.239, 0, 0.2406], ["O", "4i", 0.2965, 0, 0.5715], ["O", "4i", 0.3583, 0, 0.8869]], "relaxed_in": "r²SCAN", "starting_structure": "a measured one from the Crystallography Open Database", "before_relaxation": {"space_group": "C2/m", "cell": {"a": 15.582, "b": 3.82, "c": 9.112, "beta": 99.76}, "sites": [["K", "4i", 0.454, 0, 0.2474], ["Ti", "4i", 0.1142, 0, 0.098], ["Ti", "4i", 0.1716, 0, 0.4386], ["Ti", "4i", 0.2325, 0, 0.7762], ["O", "2a", 0, 0, 0], ["O", "4i", 0.0764, 0, 0.291], ["O", "4i", 0.133, 0, 0.616], ["O", "4i", 0.1677, 0, 0.917], ["O", "4i", 0.237, 0, 0.237], ["O", "4i", 0.2964, 0, 0.572], ["O", "4i", 0.3591, 0, 0.891]]}}, "measured": ["Measured at an unlisted temperature: a = 15.582 Å, b = 3.820 Å, c = 9.112 Å and β = 99.76° (Cid-Dresdner and Buerger, Zeitschrift für Kristallographie 117, 411, 1962; COD 9008090). The relaxed volume is 0.4% smaller. In the measured cell, the relaxed fractional coordinates put every atom within 0.05 Å of its measured place."], "notes_on_the_results": {"notes": ["Relaxed K₂Ti₆O₁₃: space group C2/m, 21 atoms in the primitive cell, 12.67 Å³ per atom, 3.58 g/cm³", "Neighbours: K has 8 O at 2.68 to 3.10 Å [3 more O at 3.34 to 3.36 Å]. Ti1, Ti2 and Ti3 have 6 O at 1.76 to 2.27 Å [TiO₆ octahedron, uneven bonds, angles 77 to 109°]. O1 has 2 Ti at 1.86 Å (180° apart) and 4 K at 3.10 Å. O2 and O3 have 2 Ti at 1.80 to 1.96 Å (111° apart) and 2 K at 2.68 to 2.78 Å. O4 has 2 Ti at 1.76 and 1.97 Å (170° apart) and 2 K at 2.89 Å. O5 and O6 have 4 Ti at 1.96 to 2.27 Å. O7 has 3 Ti (2 at 1.94 and 1 at 2.06 Å). The shortest Ti–Ti distance is 3.08 Å, K–Ti 3.45 Å and K–K 3.79 Å.", "Formation energy: −3.215 eV per atom, from bcc K (space group Im-3m), ω-Ti (space group P6/mmm, lower in r²SCAN than its usual form) and O₂ molecules.", "Magnetism: no moments survive from a start with parallel spins.", "Band gap (r²SCAN): 3.28 eV, indirect, from the zone-boundary point k = (0.5, 0.5, −0.5) to Γ. The least direct gap is 3.36 eV, at the zone-boundary point k = (0.5, 0.5, 0). Here k is in the reciprocal axes of the conventional cell."]}, "run_times": {"this_calculation": ["VASP, r²SCAN single point (21 atoms, 25 k-points, spin-polarised, light settings): 6.5 min on 4 vCPUs (AMD EPYC).", "VASP, r²SCAN single point (21 atoms, 80 k-points): 3.5 min on 16 vCPUs (Intel Xeon).", "The learned potential PET-OMat, finite-difference Hessian to precondition DFT's relaxation (21 atoms): 10 s on 4 vCPUs (Intel Xeon).", "VASP, r²SCAN relaxation (21 atoms, 25 k-points, 2 steps): 1.9 min on 16 vCPUs (AMD EPYC).", "VASP, r²SCAN single point with band energies (21 atoms, 36 k-points, bands at 133 k-points): 12 min on 16 vCPUs (Intel Xeon).", "Together these used 5.2 vCPU-hours."]}}